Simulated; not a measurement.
{"formula": "BiOS", "space_group": "I4/mmm", "property": "surface energy and band edges", "of": {"face": "(1 0 1)", "termination": "Bi, with O at 0.33 Å beneath it as cut"}, "method": {"name": "r²SCAN+rVV10 on a slab, with HSE06 for the band edges that are marked so", "program": "dft", "known_error": "In our tests on ten faces, ionisation energies were on average 0.4 eV off in HSE06 and 0.8 in r²SCAN, and up to 1.1 and 1.7 too low (MgO), and seven faces' affinities 0.3 and 0.4 eV off on average, and up to 0.9 and 1.2; the surface energy is untested."}, "notes": ["The cut breaks 13.5 Bi–S (3.08 Å) and 6.8 Bi–O (2.33 Å) bonds per nm², for the two new faces together.", "The slab is bare and stoichiometric. A learned potential (PET-OMat) chose its cut and starting positions, from which r²SCAN+rVV10 relaxed it, with its middle held. A reconstruction may have been missed.", "The remaining notes are on the crystal's structure and ground state.", "Without spin–orbit coupling, the gap in r²SCAN+rVV10 of a compound of Pb, Bi or Po can be far wider than the real one, as it is in PbTe and Bi₂Te₃.", "With spin–orbit coupling a gap in r²SCAN+rVV10 is usually too narrow, so it needn't be nearer the real one than the gap without."], "caution": "Some of these results are doubtful; see the notes after them.", "values": {"surface_energy_J_per_m2": 0.65, "ionisation_energy_eV": 4.16, "electron_affinity_eV": 3.58, "ionisation_energy_hse06_eV": 4.39, "electron_affinity_hse06_eV": 3.3, "gap_at_face_eV": 0.58, "tensile_surface_stress_averaged_over_directions_N_per_m": 1.5, "outer_atoms_move_out_from_slab_middle_A": {"Bi": -0.21}}, "structure": {"cell": {"a": 3.915, "c": 14.578}, "sites": [["Bi", "4e", 0, 0, 0.1629], ["O", "4d", 0, 0.5, 0.25], ["S", "4e", 0, 0, 0.4291]], "relaxed_in": "r²SCAN+rVV10", "starting_structure": "a calculated one from the Alexandria database", "slab": {"atoms": 36, "thickness_A": 22.7, "surface_cell": {"a": 3.92, "b": 7.8, "gamma": 104.5}}}, "ground_state": {"method": "r²SCAN+rVV10", "program": "dft", "energy_above_hull_meV_per_atom": 81, "magnetic_order": "none"}, "notes_on_the_results": {"notes": ["The surface stress isn't converged with thickness: a thinner slab gives 1.9 N/m.", "The values leave out spin–orbit coupling, which takes the crystal's gap from 0.58 to 0.46 eV, and can move both band edges."]}, "run_times": {"this_property": ["The learned potential PET-OMat, first guess at the structure, which DFT may not use (6 atoms): 6 s on 4 vCPUs (AMD EPYC).", "The learned potential PET-OMat, screening and relaxations of candidate slabs, 3 runs (at most 128 atoms): from 31 s (1 face) to 4.3 min (12 faces) on 16 vCPUs (AMD EPYC), summing to 5.7 min.", "r²SCAN+rVV10 relaxation in a fixed cell, 5 runs (cell with vacuum): from 21 s (24 atoms, 18 k-points, 6 steps) to 44 s (36 atoms, 18 k-points, 8 steps) on 16 vCPUs (AMD EPYC), summing to 2.9 min.", "r²SCAN+rVV10 single point, 7 runs (cell with vacuum): from 10 s (30 atoms, 9 k-points) to 32 s (42 atoms, 24 k-points) on 16 vCPUs (AMD EPYC), summing to 2.5 min.", "r²SCAN+rVV10 single point (24 atoms, 15 k-points, cell with vacuum): 29 s on 4 vCPUs (AMD EPYC).", "r²SCAN+rVV10 single point, 3 runs (6 atoms): from 7 s (288 k-points) to 16 s (312 k-points) on 4 vCPUs, summing to 31 s.", "r²SCAN+rVV10 single point (30 atoms, 24 k-points, cell with vacuum): 25 s on 16 vCPUs (Intel Xeon).", "r²SCAN+rVV10 single point with band energies, 3 runs (cell with vacuum): from 42 s (42 atoms, 24 k-points, bands at 24 k-points) to 47 s (36 atoms, 32 k-points, bands at 32 k-points) on 16 vCPUs (AMD EPYC), summing to 2.2 min.", "r²SCAN+rVV10 single point with band energies, 2 runs (6 atoms, bands at 1 k-point): 6 s (147 k-points) and 6 s (243 k-points) on 4 vCPUs (AMD EPYC).", "HSE06 single point with band energies (6 atoms, 147 k-points, bands at 3 k-points): 12 s on 16 vCPUs (AMD EPYC).", "HSE06 single point, 3 runs (cell with vacuum): from 48 s (30 atoms, 9 k-points) to 53 s (30 atoms, 10 k-points) on 16 vCPUs (AMD EPYC), summing to 2.5 min.", "r²SCAN+rVV10 relaxation in a fixed cell (30 atoms, 12 k-points, cell with vacuum, 6 steps): 61 s on 4 vCPUs (Intel Xeon 6975P-C).", "Together these used 4.6 vCPU-hours.", "These runs were for 3 cuts of its faces together."]}}